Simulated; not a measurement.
{"formula": "Cs2O", "space_group": "R-3m", "property": "point defect", "of": {"defect": "F on O's site"}, "method": {"name": "HSE06 supercell at one k-point, with the atoms held where r²SCAN+rVV10 left them after a search in PBEsol, and corrected for its size", "program": "VASP 6.6.1, with our DFT code for the band gap and the permittivities, and pydefect 0.10.1 for the correction"}, "notes": ["Charges from +1 to −1 were calculated, in a supercell of 48 atoms whose images lie 11.5 Å apart. There, at one mean-value k-point, away from Γ, VASP relaxed ten defect structures with PBEsol, and then, with r²SCAN+rVV10, the best at each charge that the defect held. A relaxation stops, often at its first step in the second functional, once it is predicted to gain under 4 meV more in the first or 8 meV in the second, and that gain is counted. One that runs out of steps may have up to 50 meV left. The size correction (after Kumagai and Oba) uses a static permittivity of 5.5 to 13.6 by axis.", "Only the nearest neighbours are listed, so longer bonds may be left out.", "A shallow level's depth isn't the hybrid's own, since the model takes its mass and permittivity from the study in r²SCAN.", "The remaining notes are on the crystal's structure and ground state.", "The gap in r²SCAN+rVV10 is typically 20 to 30% too narrow, by our tests."], "caution": "Some of these results are doubtful; see the notes after them.", "values": {"host_band_gap_eV": 2.26, "stable_charges": [1, 0], "transition_levels": [{"charges": "+1/0", "above_valence_band_eV": 2.21, "below_conduction_band_eV": 0.05, "kind": "shallow donor"}]}, "structure": {"cell": {"a": 4.132, "c": 19.421}, "sites": [["Cs", "6c", 0, 0, 0.2553], ["O", "3a", 0, 0, 0]], "relaxed_in": "r²SCAN+rVV10", "starting_structure": "a measured one from the Crystallography Open Database"}, "ground_state": {"method": "r²SCAN+rVV10", "program": "our DFT code", "energy_above_hull_meV_per_atom": 0, "magnetic_order": "none"}, "notes_on_the_results": {"notes": ["VASP then ran HSE06 on two of the defect's structures and on the perfect cell, with the atoms held. Those are the states that were stable in r²SCAN or might become so, and the hybrid hasn't tested any other charge. The valence-band top is the perfect cell's highest level, moved by r²SCAN's step from its k-point to the true top, and the gap of 2.3 eV is HSE06's by our DFT code.", "As the Fermi level rises through the gap, the defect's charge goes from +1 to 0. (+1/0) is shallow: no deeper state of its electron was found, and a hydrogen-like model with a calculated band mass of 0.37 free-electron masses binds it by roughly 0.05 eV. No negative state was found to be stable in the gap.", "Counting from the valence-band top, the study from r²SCAN+rVV10's energies, in the same gap, has (+1/0) shallow, about 0.05 eV from the conduction-band bottom by a hydrogen-like model.", "At a charge of +1, it has 6 Cs at 2.91 Å, where O had 6 Cs at 2.83 Å.", "In HSE06 some of the charge is in a band at a charge of 0, so that state is left out.", "At a charge of −1 the extra electrons spread widely from each of the search's usual starting structures that settled in PBEsol, whose conduction band lies too low. So four distorted starting structures were relaxed again at a k-point where that band lies 0.85 eV higher. None gave a settled structure with those electrons localised in the gap. A DX centre isn't ruled out.", "These further numbers aren't settled. A state at a charge of 0 isn't counted, since some of the charge is in a band. If it is counted, then by HSE06's own states, at +1 and 0, (+1/0) lies 0.12 eV inside the conduction band. The energy of so spread an electron depends on the cell. At its one k-point, the perfect crystal's lowest empty level lies 0.48 eV above the conduction-band bottom, and the electron gains up to 0.09 eV by exchange with itself."], "on_the_method": {"known_error": "Twenty donors' levels were 0.13 eV from measured ones on average, but the eight deeper than 0.1 eV were 0.3 off and the worst 1.2."}}, "run_times": {"this_property": ["Our DFT code, r²SCAN single point, 2 runs (3 atoms): 4 s (108 k-points) and 6 s (500 k-points) on 4 vCPUs (AMD EPYC).", "Our DFT code, r²SCAN single point with band energies, 3 runs (3 atoms, 108 k-points): from 4 s (bands at 11 k-points) to 5 s (bands at 19 k-points) on 4 vCPUs (AMD EPYC), summing to 14 s.", "Our DFT code, HSE06 single point with band energies (3 atoms, 108 k-points, bands at 1 k-point): 6 s on 16 vCPUs (AMD EPYC).", "Our DFT code, r²SCAN single point with band energies (3 atoms, 196 k-points, bands at 4 k-points): 3 s on 4 vCPUs (AMD EPYC 9R45).", "Our DFT code, r²SCAN DFPT Γ-point phonons, permittivity and Born charges with their ground state (3 atoms, 196 k-points, further k-points of its own for the field's response): 29 s on 4 vCPUs (Intel Xeon Platinum 8488C).", "pydefect, finite-size charge corrections, 10 runs: 1 to 3 s each on 4 vCPUs, summing to 20 s.", "Its runs, timed or not, include those on the perfect crystal, and the semilocal search for the defect's structures."]}}